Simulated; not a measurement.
{"formula": "Y2CoRuGa", "space_group": "Imm2", "property": "magnetic ground state among collinear orders", "method": {"name": "r²SCAN", "program": "dft", "known_error": "On metals of V to Ni other than oxides and halides in our tests, it told rightly whether a magnet has a net moment or is an antiferromagnet in 82 of 96, made strong magnets' net moments 14% too large on average, and gave moments to 13 of 22 that have no magnetic order. Its competing phases and elements may have used any of our builds. Put on one zero, their energies agreed within 0.13 meV per atom in nine of ten, but about one magnetic run in fifty ended in another state."}, "notes": ["The moments are spins alone, and a site's is that within a sphere whose radius is about 0.4 of its atom's shortest bond.", "Moments that are too large can reverse the polarisation's sign, as they do in iron.", "r²SCAN puts the magnetic metals Cr, Fe and Co too low in energy beside many of their compounds, so one that has been made can seem unstable, most of all where that element is among its competing phases.", "In our tests r²SCAN made most magnetic metals' net moments too large, a few by over half. A weak moment can be several times too large, and even a large one may not be real."], "caution": "Some of these results are doubtful; see the notes after them.", "values": {"magnetic_order": "ferromagnetic", "kind_of_order_is_decided_in_this_method": true, "net_moment_μB_per_formula_unit": 1.51, "magnetisation_T": 0.18, "site_moments_μB": {"Y": -0.06, "Co": 1.48, "Ru": 0.41}, "spin_polarisation_at_fermi_level_percent": -5, "list_of_orders": [{"order": "parallel spins", "energy_meV_per_magnetic_atom": 0}, {"order": "spins opposed in none of the Co–Co pairs at 4.24 Å, none at 5.30 Å and half at 5.50 Å", "energy_meV_per_magnetic_atom": 17.2}, {"order": "spins opposed in none of the Co–Co pairs at 4.24 Å, none at 5.30 Å and all at 5.50 Å", "energy_meV_per_magnetic_atom": 18.3}, {"order": "spins opposed in all of the Co–Co pairs at 4.24 Å, all at 5.30 Å and half at 5.50 Å", "energy_meV_per_magnetic_atom": 68}]}, "structure": {"cell": {"a": 4.235, "b": 8.664, "c": 5.304}, "sites": [["Y", "4d", 0, 0.3027, 0], ["Co", "2a", 0, 0, 0.2533], ["Ru", "2a", 0, 0, 0.7138], ["Ga", "2b", 0, 0.5, 0.5002]], "relaxed_in": "r²SCAN", "starting_structure": "a calculated one from the Open Quantum Materials Database"}, "ground_state": {"method": "r²SCAN", "program": "dft", "energy_above_hull_meV_per_atom": 50}, "notes_on_the_results": {"notes": ["By their coarse meshes of k-points, the list's energies can be several meV off.", "The polarisation is averaged over about 0.1 eV, and is negative since it favours the minority spin.", "This is the lowest state found from eight collinear starts. The list's distances and energies, per Co, are from rougher runs with fewer k-points, on the structure relaxed from parallel spins. With the two compared states relaxed and with the full k-points, the best other state (spins opposed in none of the pairs at 4.24 Å, none at 5.30 Å and all at 5.50 Å) lies 15.0 meV per Co higher. The list leaves out further states, from +76 up."]}}